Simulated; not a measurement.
{"formula": "Sc7Ru3", "space_group": "C2/m", "property": "optical response and colour of a metal", "method": {"name": "r²SCAN", "program": "dft", "known_error": "In our tests on 21 metals, its reflectance near 633 nm missed the measured one by 4 percentage points in the median, but by 19 to 28 in copper, TiN and AuAl₂, and in an earlier test by 38 in VN."}, "notes": ["The spectrum is that of independent particles, without local fields or spin–orbit coupling. The free electrons' damping isn't calculated, but taken as 0.1 eV. The transitions between bands are smeared by 0.1 eV, and their lifetimes, which would smooth peaks and dips, are left out.", "A reflectance is a flat surface's at normal incidence, and the colour is that of its mirror reflection in daylight. They and ε are means over polarisations. The film is free-standing and has that mean ε, and the sunlight is AM1.5G. The sphere is far smaller than the wavelength, and a value for a range is a mean over photon energy.", "The lowest plasmon is taken as the first energy at which ε₁ rises through zero with an ε₂ under 2, or under 5 if that zero is sharp. The strongest peak of energy loss can lie far higher. Over 8 eV ε₁ often grazes zero, so the plasmon can be many eV wide, and another zero could have counted. Its energy hasn't been tested against measurement."], "caution": "The crystal's structure or ground state is in some doubt; see the notes after the results.", "structure": {"cell": {"a": 14.801, "b": 4.627, "c": 5.861, "beta": 106.24}, "sites": [["Sc", "2a", 0, 0, 0], ["Sc", "4i", 0.2015, 0, 0.6303], ["Sc", "4i", 0.3665, 0, 0.0874], ["Sc", "4i", 0.4225, 0, 0.633], ["Ru", "2c", 0, 0, 0.5], ["Ru", "4i", 0.1995, 0, 0.1462]], "relaxed_in": "r²SCAN", "starting_structure": "a calculated one from the Open Quantum Materials Database"}, "values": {"unscreened_plasma_energy_of_free_electrons_eV": 2.31, "least_unscreened_plasma_energy_over_polarisations_eV": 2.04, "polarisation_of_plasmon_and_onset": "in the direction in which the crystal conducts best", "lowest_plasmon_eV": 11.85, "interband_onset_eV": null, "reflectance_percent": {"450 nm": 55, "550 nm": 57, "633 nm": 57, "650 nm": 57}, "permittivity_at_633_nm": {"ε1": 4.0, "ε2": 28}, "interband_ε2": {"0.5 eV": 54, "0.75 eV": 34, "1 eV": 26, "1.25 eV": 27, "1.5 eV": 29, "2 eV": 28, "3 eV": 17, "5 eV": 8.9}, "colour_CIELAB": {"L*": 80, "a*": 0, "b*": 2, "C*": 2}, "sunlight_absorbed_by_an_opaque_piece_percent": 43, "daylight_through_a_10_nm_film_percent": 18, "width_of_hyperbolic_range_eV": 0.0, "absorption_of_a_small_sphere_in_water_um2_per_um3": {"400 to 700 nm": 12, "700 to 1350 nm": 4.1}, "mean_interband_ε2_from_800_to_2500_nm": 32}, "ground_state": {"method": "r²SCAN", "program": "dft", "energy_above_hull_meV_per_atom": 99, "magnetic_order": "none"}, "notes_on_the_results": {"notes": ["The free electrons' plasma energy is 2.31 eV (2.7 at 31° from c, 2.2 at 47° from a and 2.0 along b). The plasmon is given for light polarised in the direction in which the crystal conducts best. That polarisation's ε₁ first rises through zero at 0.91 eV, but with an ε₂ of 31 that is too damped to count as a plasmon. The lowest zero that is sharp, or has little loss, is the plasmon at 11.85 eV.", "For light polarised in the direction in which the crystal conducts best, the ε₂ of the transitions between bands is already over 1 at 0.3 eV, the lowest energy that is looked at, so no onset is given. A clear window, in which it stays under 1 just above the plasmon, is looked for only where the plasmon lies under 5 eV.", "At 633 nm, by axis, ε is −1.1 + 27i at 30° from a, 3.0 + 31i at 46° from c and 10 + 27i along b. Depending on the polarisation, the reflectance runs from 54 to 59%, a contrast of 5 points.", "The absorption of a small sphere of it in water has no strong, clear peak between 0.5 and 5 eV, but rises to 60 μm² per μm³ by 5 eV. The sphere's plasmon needs ε₁ near −3.5 and a small ε₂.", "From 0.36 eV to 0.97 eV, ε₁ is negative for one polarisation and positive for another, and that is the widest of several such stretches. But to count as hyperbolic it has to be larger in size than ε₂ in both, and no such range is 0.05 eV wide. Within that stretch it comes nearest at 0.60 eV, where ε is −18 + 34i along b and 22 + 45i at 45° from c.", "The remaining notes are on the crystal's structure and ground state.", "Started from a learned potential's guess instead, DFT relaxes the crystal into another form, with space group C2/m and 19.72 Å³ per atom, which is 21 meV per atom lower, and which the energy above the hull doesn't count."]}, "run_times": {"this_property": ["r²SCAN single point with independent-particle optics (10 atoms, 360 k-points, 170 bands, k·p interpolation between the k-points): 34 s on 16 vCPUs (AMD EPYC)."]}}